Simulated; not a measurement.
{"material": "rutile TiO₂ with 4 Sc for Ti and 4 Sb for Ti in 8 formula units, in the lowest arrangement found, stress-free", "wanted": "its energy against competing phases", "series": ["rutile TiO₂ with 4 Sc for Ti in 8 formula units, made neutral, in the lowest arrangement found, stress-free: what makes it neutral changes", "rutile TiO₂ with 4 M for Ti and 4 Sb for Ti in 8 formula units, in the lowest arrangement found, stress-free: M changes", "rutile TiO₂ with 4 Sc for Ti and 4 M for Ti in 8 formula units, in the lowest arrangement found, stress-free: M changes", "rutile TiO₂ with n times 1 Sc for Ti and 1 Sb for Ti, in the lowest arrangement found, stress-free: the share changes"], "method": "Plane-wave PAW DFT in VASP 6.6.1 (a patched build, r10), at 0 K and without spin, in a neutral periodic cell, Sc₄Sb₄O₁₆. It has a cutoff of 600 eV, mostly the GW potentials, a correction for Pulay stress, and 16 k-points, moved a quarter of a step off Γ. The learned potential PET-MAD relaxed all 7 distinct arrangements of the added and missing atoms. It then searched for distortions from 188 shaken starts, and PBEsol relaxed its lowest minimum. The arrangements had two searches, of which the second and longer favoured symmetric ones, and replaced the first only if PBEsol put it 3 meV per formula unit lower. As the cell repeats, its added Sb and Sc atoms form an endless network of sites under 4.7 Å apart. Each functional relaxed the atoms and the lattice itself, and went on downhill wherever a vibration at Γ was unstable, alone or with a strain, whose stiffness was taken from the learned potential. So only distortions with this cell's period were tried. Each other phase has its own search and relaxations, in a cell and on a k-mesh of its own. The α-PbO₂-type cell had no test of its vibrations in DFT. HSE06's energies are for the r²SCAN+rVV10 structures, as PBEsol's on a fine k-mesh plus the hybrid's change from it on a coarse one.", "definitions": "A formula unit is that of the undoped host, TiO₂, with its share of any added or missing atoms. Energies have no zero-point or thermal part, and no surfaces. A cell's framework is the bonds of the cations on Ti's sites, up to 1.3 times each one's mean length. The cell counts as its phase while it keeps most of the ideal framework's bonds, gains few others, and keeps roughly its shape, so it may be tilted, distorted, or rebuilt around a dopant. Coordinations are Hoppe's effective ones.", "known_errors": ["Against measurements, where the first method is judged by marks that were set beforehand.", "The enthalpy from undoped rutile to anatase, brookite and α-PbO₂-type TiO₂, in r²SCAN+rVV10, PBEsol, the LDA and HSE06: 3 changes are off by 169%, 287%, 240% and 305% of their mean size (mark 50%); the sign is right in 0, 0, 0 and 0 of 3 (mark 100%). That misses.", "Every method here puts undoped anatase, brookite and α-PbO₂-type TiO₂ below rutile, though all three are measured to lie above it.", "In four cases, finer k-meshes moved these energies by up to 1.5 meV per formula unit (6% of that difference), and HSE06's by up to 4 meV (1% of that one).", "A doped cell is one arrangement, and not an average over them. So the arrangement, and the cell's shape, can decide the sign of a change, and of a trend with the share.", "The learned potential slightly favours polar forms. Of the first 135 cells that were searched again from another seed, two ended lower, by 1 and 4 meV per formula unit. "], "the anatase phase's energy over the rutile one's, in meV per formula unit": {"r²SCAN+rVV10": 183.9, "PBEsol": 107.0, "LDA": 146.9, "HSE06": 89.9, "methods_agree_on_the_sign": "yes"}, "the α-PbO₂-type phase's energy over the rutile one's, in meV per formula unit": {"r²SCAN+rVV10": -18.0, "PBEsol": -9.8, "LDA": -15.4, "HSE06": -7.8, "methods_agree_on_the_sign": "yes"}, "changes": {"from": "rutile TiO₂, stress-free", "the anatase phase's energy over the rutile one's, in meV per formula unit": {"r²SCAN+rVV10": 188.2, "PBEsol": 169.8, "LDA": 181.5, "HSE06": 181.2, "methods_agree_on_the_sign": "yes"}, "the α-PbO₂-type phase's energy over the rutile one's, in meV per formula unit": {"r²SCAN+rVV10": 8.6, "PBEsol": 12.6, "LDA": 13.1, "HSE06": -1.6, "methods_agree_on_the_sign": "no"}}, "each_phase_in_r²SCAN+rVV10": {"rutile": {"space_group": "Cmmm", "a_b_c_A": [4.753, 4.753, 3.135], "volume_per_formula_unit_A3": 35.39, "mean_bond_A_and_coordination": {"Sb": [1.996, 5.9], "Sc": [2.088, 5.9]}, "framework's_bonds": {"ideal": 48, "lost": 0, "new": 0}, "largest_shift_from_an_ideal_site_A": 0.06, "HSE06_gap_eV": 3.48}, "anatase": {"space_group": "I-4m2", "a_b_c_A": [3.916, 3.916, 10.355], "volume_per_formula_unit_A3": 39.71, "mean_bond_A_and_coordination": {"Sb": [1.981, 6.0], "Sc": [2.094, 5.8]}, "framework's_bonds": {"ideal": 48, "lost": 0, "new": 0}, "largest_shift_from_an_ideal_site_A": 0.2, "HSE06_gap_eV": 4.61}, "α-PbO₂-type": {"space_group": "P2/c", "a_b_c_A": [4.775, 5.641, 5.167], "volume_per_formula_unit_A3": 34.76, "mean_bond_A_and_coordination": {"Sc": [2.104, 6.0], "Sb": [1.99, 5.9]}, "framework's_bonds": {"ideal": 48, "lost": 0, "new": 0}, "largest_shift_from_an_ideal_site_A": 0.14, "HSE06_gap_eV": 4.78}}, "run_times": ["a search with the learned potential PET-MAD, 3 runs (24 atoms): 70 to 89 s each on 16 vCPUs (AMD EPYC, Intel Xeon).", "a search with the learned potential PET-MAD, 3 runs (24 atoms): 118 to 151 s each on 32 vCPUs (AMD EPYC).", "PBEsol relaxation in VASP, 10 runs (24 atoms): 46 to 333 s each on 16 vCPUs (AMD EPYC, Intel Xeon).", "PBEsol forces on displaced atoms in VASP, 2 runs (24 atoms): 576 to 1,104 s each on 16 vCPUs (AMD EPYC).", "r²SCAN+rVV10 relaxation in VASP, 3 runs (24 atoms): 377 to 980 s each on 16 vCPUs (AMD EPYC, Intel Xeon).", "PBEsol permittivity and Born charges by perturbation theory in VASP, 3 runs (24 atoms): 1,428 to 1,863 s each on 16 vCPUs (AMD EPYC, Intel Xeon).", "r²SCAN+rVV10 forces on displaced atoms in VASP, 4 runs (24 atoms): 446 to 999 s each on 16 vCPUs (AMD EPYC).", "r²SCAN+rVV10 relaxation under constant forces in VASP (24 atoms): 1,157 s on 16 vCPUs (AMD EPYC).", "r²SCAN+rVV10 levels on a fine mesh in VASP (24 atoms): 392 s on 16 vCPUs (AMD EPYC).", "PBEsol relaxation under constant forces in VASP (24 atoms): 194 s on 16 vCPUs (AMD EPYC).", "PBEsol levels on a fine mesh in VASP, 4 runs (24 atoms): 246 to 434 s each on 16 vCPUs (AMD EPYC, Intel Xeon).", "LDA relaxation in VASP, 3 runs (24 atoms): 88 to 378 s each on 16 vCPUs (AMD EPYC).", "LDA forces on displaced atoms in VASP, 3 runs (24 atoms): 153 to 855 s each on 16 vCPUs (AMD EPYC).", "LDA permittivity and Born charges by perturbation theory in VASP (24 atoms): 1,881 s on 16 vCPUs (AMD EPYC).", "LDA relaxation under constant forces in VASP (24 atoms): 256 s on 16 vCPUs (AMD EPYC).", "LDA levels on a fine mesh in VASP (24 atoms): 388 s on 16 vCPUs (AMD EPYC).", "HSE06 single point in VASP, 3 runs (24 atoms): 864 to 913 s each on 32 vCPUs (AMD EPYC).", "dielectric-dependent hybrid single point in VASP (24 atoms): 805 s on 32 vCPUs (Intel Xeon)."]}